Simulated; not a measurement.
{"formula": "La4Zn2S", "space_group": "C2/m", "property": "magnetic ground state among collinear orders", "method": {"name": "r²SCAN", "program": "dft", "known_error": "On metals with no moment on V to Ni or in an f shell in our tests, it told rightly whether a magnet has a net moment or is an antiferromagnet in 4 of 7, gave moments to 7 of 18 that have no magnetic order, and made weak magnets' moments several times too large. Its competing phases and elements may have used any of our builds. Put on one zero, their energies agreed within 0.13 meV per atom in nine of ten, but about one magnetic run in fifty ended in another state."}, "notes": ["The moments are spins alone, and a site's is that within a sphere whose radius is about 0.4 of its atom's shortest bond.", "A label such as La1 counts that element's sites, in the structure's order."], "caution": "Some of these results are doubtful; see the notes after them.", "structure": {"cell": {"a": 13.605, "b": 4.163, "c": 9.015, "beta": 125.69}, "sites": [["La", "4i", 0.092, 0, 0.385], ["La", "4i", 0.3287, 0, 0.9179], ["Zn", "4i", 0.3908, 0, 0.3292], ["S", "2a", 0, 0, 0]], "relaxed_in": "r²SCAN", "starting_structure": "a calculated one from the Alexandria database"}, "values": {"magnetic_order": "antiferromagnetic", "kind_of_order_is_decided_in_this_method": false, "net_moment_μB_per_formula_unit": 0.0, "site_moments_μB": {"La1": [0.16, -0.16], "La2": [0.04, -0.04]}, "list_of_orders": [{"order": "the ground state's order (spins opposed in none of the La1–La1 pairs at 5.81 Å and all at 5.85 Å)", "energy_meV_per_magnetic_atom": -0.2}, {"order": "parallel spins (0.1 μB on La)", "energy_meV_per_magnetic_atom": 0}, {"order": "no moments", "energy_meV_per_magnetic_atom": 30}]}, "ground_state": {"method": "r²SCAN", "program": "dft", "energy_above_hull_meV_per_atom": 69}, "notes_on_the_results": {"notes": ["By their coarse meshes of k-points, the list's energies can be several meV off.", "The magnetic order is undecided, since the lowest states are too close to rank with confidence. One of them has a net moment of 0.8 μB per formula unit, and the values are for another. Spins are parallel out to 5.83 Å, and opposed in all of the La1–La1 pairs at 5.85 Å and in none at 7.11 Å. The spins form (001) layers 1.7 to 5.6 Å apart, two up and two down. The pairs that S bridges at over 140° are La–S–La at 5.85 Å (180°), all opposed. Only some starts reach its moments, and DFT often gives such a metal moments that the real one lacks, so this one's may not be real.", "This is the lowest state found from 14 collinear starts. The list's distances and energies, per magnetic atom, are from rougher runs with fewer k-points, on the structure relaxed from parallel spins. With the two compared states relaxed and with the full k-points, this state lies 1.0 meV per magnetic atom below parallel spins. The atoms that count as magnetic here are half of the La."]}}